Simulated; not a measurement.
{"formula": "Pa(HPO3)2", "space_group": "P-3m1", "property": "Bader charges", "method": {"name": "r²SCAN+rVV10, with Bader's analysis of the density", "program": "our DFT code", "known_error": "In our tests on over 100 crystals, our DFT code's and VASP's mean charges of an element differed by 0.01 e in the median, and by about 0.3 e at most, in perchlorates, where our DFT code's match a calculation with all the electrons."}, "notes": ["A Bader charge is not an oxidation state: in a salt it's usually smaller, and in an alloy it also counts how the atoms share the space.", "Our own script averages the atoms' charges, and gives any maximum of the density on a bond between two like atoms of a non-metal or metalloid to those atoms.", "The values leave out spin–orbit coupling.", "The remaining notes are on the crystal's structure and ground state.", "Few compounds of Pa have been made, so a missing competing phase is likelier than usual.", "A partly filled 5f shell has several states in r²SCAN, and a calculation can end in one that is up to 0.1 eV per atom above the lowest, with another gap and another ranking of the magnetic orders.", "r²SCAN puts the filled 5f levels of protactinium too high and the empty ones too low, so the real gap may be much wider than r²SCAN's, as it was by 1.5 to 2 eV in our tests of three dioxides.", "With spin–orbit coupling a gap in r²SCAN+rVV10 is usually too narrow, so it needn't be nearer the real one than the gap without.", "r²SCAN+rVV10 can choose the wrong magnetic order, or give one to a crystal that really has none."], "caution": "The crystal's structure or ground state is in some doubt; see the notes after the results.", "values": {"mean_charges_e": {"Pa": 2.88, "H": -0.57, "P": 3.68, "O": -1.52}, "mean_basin_volumes_Å3": {"Pa": 18.2, "H": 10.0, "P": 3.6, "O": 17.5}}, "structure": {"cell": {"a": 5.782, "c": 5.202}, "sites": [["Pa", "1a", 0, 0, 0], ["H", "2d", "1/3", "2/3", 0.4037], ["P", "2d", "1/3", "2/3", 0.6725], ["O", "6i", 0.1878, 0.8122, 0.7591]], "relaxed_in": "r²SCAN+rVV10", "starting_structure": "a calculated one, made by putting other elements into a structure from the Materials Project or the Crystallography Open Database and relaxing it with the learned potential PET-OMat"}, "ground_state": {"method": "r²SCAN+rVV10", "program": "our DFT code", "energy_above_hull_meV_per_atom": 0, "magnetic_order": "ferromagnetic", "kind_of_order_is_decided_in_this_method": false}, "notes_on_the_results": {"notes": ["The remaining notes are on the crystal's structure and ground state.", "The ground state's moments on protactinium are the spins alone, without the orbital moments that spin–orbit coupling brings. The real moments on protactinium, and their order, may be quite different, or they may vanish.", "The magnetic order is undecided, since the lowest states are too close to rank with confidence.", "The gap depends on the order: in r²SCAN+rVV10 and on the same k-points, another state, with opposed spins and no net moment, has a gap that is 0.09 eV wider."]}, "run_times": {"this_property": ["Our DFT code, r²SCAN+rVV10 single point with Bader charges (11 atoms, 384 k-points, spin-polarised): 11 s on 16 vCPUs (Intel Xeon)."]}}